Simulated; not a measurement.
{"formula": "Ba2InSi", "space_group": "Amm2", "property": "plasma frequency and Fermi velocity", "method": {"name": "r²SCAN", "program": "The DFT code and BoltzTraP2 26.3.1", "known_error": "In our tests on 28 metals, its plasma frequencies missed the measured ones by 13% in the median and were mostly too high, most of all in the magnets Fe and FeSn, at 1.7 and 2.6 times the measured."}, "notes": ["BoltzTraP2 interpolated the bands from 122 irreducible k-points. The sums over the Fermi surface are at 300 K, without spin–orbit coupling. The plasma frequency is Drude's, unscreened. All electrons are taken to have one mean free path λ, which isn't calculated. Correlations that make electrons heavier are left out."], "values": {"plasma_frequency_eV": 1.81, "rms_fermi_velocity_1e5_m_per_s": 2.99, "resistivity_times_mean_free_path_1e-16_ohm_m2": 46.2, "lowest_plasma_frequency_eV": 1.04, "highest_plasma_frequency_eV": 2.21, "resistivity_times_mean_free_path_along_best_axis_1e-16_ohm_m2": 31.9, "resistivity_times_mean_free_path_along_worst_axis_1e-16_ohm_m2": 142}, "structure": {"cell": {"a": 7.649, "b": 5.102, "c": 15.13}, "sites": [["Ba", "2a", 0, 0, 0], ["Ba", "2a", 0, 0, 0.2624], ["Ba", "2b", 0.5, 0, 0.1151], ["Ba", "2b", 0.5, 0, 0.8226], ["In", "4c", 0.3116, 0, 0.4659], ["Si", "4c", 0.162, 0, 0.634]], "relaxed_in": "r²SCAN", "starting_structure": "a calculated one from the Alexandria database"}, "ground_state": {"method": "r²SCAN", "program": "dft", "energy_above_hull_meV_per_atom": 59, "magnetic_order": "none"}, "notes_on_the_results": {"notes": ["The plasma frequency is 2.21 eV along b, 1.96 along a and 1.04 along c, with a root mean square of 1.81. On their own k-mesh, these sums have 0.52 states per eV and atom at the Fermi level.", "The resistivity times λ is 31.9 × 10⁻¹⁶ Ω m² along b, 37.6 along a and 142 along c, with a harmonic mean of 46.2."]}, "run_times": {"this_property": ["r²SCAN single point with band energies (8 atoms, 160 k-points, bands at 56 k-points): 44 s on 4 vCPUs (Intel Xeon).", "r²SCAN single point with band energies, 2 runs (8 atoms, 160 k-points): 15 s (bands at 122 k-points) and 31 s (bands at 320 k-points) on 16 vCPUs (Intel Xeon).", "BoltzTraP2, band interpolation and Boltzmann transport, 2 runs (8 atoms, 5 bands): 2 s (56 irreducible k-points) and 2 s (122 irreducible k-points) on 4 vCPUs (Intel Xeon).", "Together these used 15 vCPU-minutes."]}}